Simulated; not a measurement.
{"material": "amorphous SiO₂/largely crystalline HfO₂ with an oxide layer of 50% Bi and 50% Ge", "family": "dipole layers between amorphous silica and largely crystalline hafnia", "design": {"dopant": "Ge", "codopant": "Bi", "share": 50}, "added_cations_1e14_per_cm2": {"Bi": 3.63, "Ge": 3.63}, "method": "Learned potentials made this structure. NEP89 quenched the two films, and PET-MAD relaxed them, and then, with every mass set to 25 u, melted the middle of the stack at 5000 K, held it at 3200 K for 4.5 ps, cooled it to 1400 K in 9 ps and then to 100 K, and relaxed it. r²SCAN at 500 eV (PAW, Γ point, dipole correction) then relaxed it for up to 12 steps, towards 0.12 eV/Å. Atoms tagged 0 stayed where the potentials put them, and those tagged 2 moved as one body. The undoped stacks' and crystalline oxides' values were calculated beforehand in the DFT code, with the same PAW files. A threshold shift is the vacuum step of a blank, which is the same stack with a layer of HfO₂, less this stack's.", "check_against_measurements": "This method missed its check: for six elements, differences between mean shifts were 0.32 V off, where 0.25 was allowed and predicting no change gives 0.44. That supports a large change's direction, and not its size. The other quantities are unchecked. No measured shift was compared for Bi. No measured shift was compared for Ge.", "limits": "There is no silicon channel, gate metal or fixed charge, and the layer was put at the interface by hand. The potentials have no explicit long-range electrostatics. PET-MAD's energies favour large dipoles more than r²SCAN's do, so it probably exaggerates differences between layers. The slab's free faces can set its gap. The melt's height is fixed by an assumed volume for each oxide, which the added thickness mostly repeats.", "note": "This is one small glass. Its step scatters from glass to glass by 0.6 to 1.2 V, depending on the layer, so only the mean of many is a prediction. A state's shares are as the DFT code divides it among the atoms, and another division would give other shares.", "zero_of_the_shifts": "The blank only adds HfO₂ to HfO₂, which should shift nothing, yet its vacuum step lies 0.26 ± 0.05 V from that of the stack with no layer, for an unknown cause. So the zero of these shifts is unsure by about that much, and those from the blank were mostly more negative than the measured ones.", "threshold_shift_of_all_cells_V": {"mean": -0.493, "standard_error": 0.067, "cells": 128, "mean_from_the_stack_with_no_layer": -0.228}, "r2SCAN": {"vacuum_step_hafnia_less_silica_eV": -1.036, "slab_gap_eV": 3.343, "highest_filled_state_shares": {"Si": 0.0, "O": 0.95, "Hf": 0.05, "Bi": 0.0, "Ge": 0.0}, "lowest_empty_state_shares": {"Si": 0.01, "O": 0.44, "Hf": 0.03, "Bi": 0.46, "Ge": 0.06}, "threshold_shift_V": -0.986, "largest_force_left_eV_per_angstrom": 0.247, "dopants": {"Bi": {"effective_coordination_number": 3.19, "oxygen_bond_angstrom": 2.147, "share_of_its_oxygens_on_Si": 0.55, "share_of_its_oxygens_on_Hf": 0.45}, "Ge": {"effective_coordination_number": 3.93, "oxygen_bond_angstrom": 1.76, "share_of_its_oxygens_on_Si": 0.31, "share_of_its_oxygens_on_Hf": 0.54}}, "Si_O_Si_bridges": 43, "oxygens_on_one_Si": 10, "O_O_bonds": 0}, "structure_from_the_learned_potentials": {"cell_angstrom": [10.5, 10.5, 30.0], "elements": "Si O Si O Si O Si Si O O O Si O Si O O O Si O O O O Si O Si O O O O Si O O O O O O Si Si Si Si Si O O O O O Si O O O O O O O O O Si O O O Si Si O O O Si O Si O O Si Si O O Hf Hf O O Hf O Hf O O O O Hf Hf O Hf O Hf O O Hf O O O O O Hf O Hf O O O O Hf O O O O Hf O O Hf O O Hf Hf O O Hf O Hf Hf O Hf O O O Hf O O O Hf O O O O O O Hf Hf O Bi O Ge O O Bi Ge O Bi O O O O O O O Ge O Bi O O Ge", "tags": "0101000011111101111111011001100100101110100001111000001000010100110100101212211221211221122211122111212111112212111122111222121212212212221212221111111111111111111111", "positions_angstrom": [[3.743, 9.258, 7.593], [4.351, 4.267, 10.986], [0.996, 9.025, 6.752], [5.953, 2.184, 11.008], [5.669, 6.847, 7.759], [3.729, 0.395, 7.807], [1.188, 6.043, 6.432], [9.689, 3.949, 6.201], [7.613, 6.644, 11.391], [5.693, 7.432, 13.058], [1.366, 8.408, 12.879], [8.73, 1.177, 9.651], [1.392, 7.347, 10.479], [0.17, 4.362, 11.929], [6.398, 7.084, 9.184], [2.239, 2.57, 15.836], [3.376, 3.003, 13.408], [7.306, 7.096, 12.903], [0.013, 4.525, 10.315], [8.892, 10.376, 10.586], [7.59, 5.835, 13.872], [1.14, 3.09, 12.127], [3.985, 4.706, 6.554], [3.77, 9.277, 12.879], [2.445, 2.164, 12.41], [5.349, 4.508, 5.628], [6.988, 3.467, 7.462], [8.583, 2.452, 10.694], [1.976, 0.692, 13.015], [10.188, 5.199, 8.867], [9.614, 4.097, 7.828], [8.107, 8.47, 13.07], [8.946, 6.193, 9.151], [3.477, 3.138, 6.792], [0.59, 5.824, 12.489], [4.702, 2.614, 8.874], [8.047, 4.287, 13.745], [4.776, 8.5, 13.91], [4.508, 2.748, 10.465], [4.295, 1.884, 7.489], [7.203, 3.223, 11.077], [2.595, 9.152, 6.444], [4.532, 5.652, 7.804], [8.241, 4.316, 5.496], [0.747, 9.041, 8.362], [3.276, 1.849, 11.03], [7.075, 0.07, 14.821], [9.474, 4.049, 13.011], [9.15, 6.963, 15.554], [8.18, 1.117, 6.457], [0.695, 7.567, 6.085], [9.844, 1.242, 8.467], [0.072, 10.287, 6.264], [0.232, 5.026, 5.615], [1.925, 9.845, 10.805], [2.716, 5.594, 6.029], [6.854, 4.629, 6.31], [5.634, 1.477, 6.677], [7.288, 1.22, 8.868], [7.024, 3.672, 12.642], [9.772, 1.103, 6.815], [1.636, 6.986, 12.074], [5.046, 8.304, 7.257], [3.22, 8.6, 8.986], [7.097, 4.518, 10.095], [7.506, 6.087, 9.899], [6.85, 6.189, 6.82], [1.743, 8.706, 9.645], [0.929, 5.877, 8.043], [10.278, 2.436, 6.017], [2.253, 9.698, 12.398], [7.044, 1.832, 7.372], [6.495, 1.262, 15.717], [3.07, 3.141, 22.492], [5.423, 1.358, 19.012], [1.822, 6.633, 24.078], [5.925, 4.887, 24.502], [1.694, 7.583, 16.073], [2.877, 10.168, 20.354], [0.675, 4.884, 24.504], [1.822, 3.135, 24.078], [4.254, 1.377, 20.776], [8.32, 3.134, 22.492], [6.933, 1.536, 20.474], [1.482, 6.718, 18.872], [9.733, 8.383, 22.974], [7.072, 3.135, 24.078], [4.041, 7.288, 18.083], [3.036, 3.318, 20.354], [0.677, 8.384, 24.498], [4.484, 8.387, 22.974], [5.599, 10.137, 22.688], [4.161, 5.039, 20.851], [3.604, 3.498, 17.104], [1.766, 1.489, 20.395], [0.677, 1.386, 24.501], [8.319, 6.638, 22.491], [9.434, 1.397, 20.846], [1.69, 4.92, 20.702], [5.587, 8.504, 18.882], [3.118, 4.889, 24.45], [8.095, 6.498, 20.45], [0.348, 6.632, 22.688], [4.504, 3.253, 18.94], [4.299, 8.253, 20.717], [1.737, 8.47, 20.683], [8.017, 10.187, 20.377], [9.442, 8.403, 20.9], [0.35, 3.136, 22.688], [3.068, 10.134, 22.49], [9.486, 6.584, 19.04], [9.734, 4.883, 22.975], [1.941, 3.58, 18.542], [7.065, 4.877, 20.075], [0.18, 1.32, 19.188], [1.558, 10.102, 18.66], [8.369, 1.389, 24.45], [1.82, 10.134, 24.075], [0.209, 8.377, 19.328], [9.712, 3.164, 18.908], [4.262, 10.061, 18.906], [9.734, 1.386, 22.974], [5.926, 1.385, 24.503], [7.07, 6.636, 24.077], [8.11, 3.199, 20.259], [3.119, 8.385, 24.448], [2.935, 6.662, 20.384], [3.118, 1.387, 24.443], [6.971, 8.206, 20.32], [8.366, 4.886, 24.446], [4.484, 4.887, 22.975], [9.505, 4.823, 20.882], [8.369, 8.386, 24.45], [8.318, 10.137, 22.493], [0.358, 4.944, 19.216], [5.598, 3.136, 22.69], [3.069, 6.636, 22.491], [5.927, 8.388, 24.501], [6.707, 10.212, 18.771], [0.346, 10.134, 22.688], [7.06, 2.554, 18.051], [4.486, 1.385, 22.972], [7.072, 10.136, 24.079], [5.598, 6.638, 22.687], [0.25, 3.182, 15.952], [3.971, 1.433, 17.313], [6.769, 2.861, 16.346], [0.346, 1.402, 17.114], [5.78, 9.643, 14.454], [7.241, 9.96, 11.812], [3.3, 6.941, 16.511], [9.512, 10.147, 19.063], [4.365, 4.83, 13.019], [3.131, 5.264, 16.24], [6.958, 7.803, 17.447], [8.027, 3.574, 15.219], [0.23, 5.17, 17.007], [8.17, 9.74, 15.69], [3.086, 6.414, 12.436], [5.348, 3.792, 16.104], [8.357, 8.248, 16.543], [7.687, 0.669, 13.438], [2.295, 0.39, 16.618], [4.156, 7.778, 15.205], [10.035, 8.372, 17.307], [0.158, 6.857, 16.476]]}, "structure_after_r2SCAN": {"cell_angstrom": [10.5, 10.5, 30.0], "elements": "Si O Si O Si O Si Si O O O Si O Si O O O Si O O O O Si O Si O O O O Si O O O O O O Si Si Si Si Si O O O O O Si O O O O O O O O O Si O O O Si Si O O O Si O Si O O Si Si O O Hf Hf O O Hf O Hf O O O O Hf Hf O Hf O Hf O O Hf O O O O O Hf O Hf O O O O Hf O O O O Hf O O Hf O O Hf Hf O O Hf O Hf Hf O Hf O O O Hf O O O Hf O O O O O O Hf Hf O Bi O Ge O O Bi Ge O Bi O O O O O O O Ge O Bi O O Ge", "tags": "0101000011111101111111011001100100101110100001111000001000010100110100101212211221211221122211122111212111112212111122111222121212212212221212221111111111111111111111", "positions_angstrom": [[3.743, 9.258, 7.593], [4.279, 4.305, 10.94], [0.996, 9.025, 6.752], [5.994, 2.315, 11.03], [5.669, 6.847, 7.759], [3.729, 0.395, 7.807], [1.188, 6.043, 6.432], [9.689, 3.949, 6.201], [7.522, 6.8, 11.4], [5.84, 7.675, 13.355], [1.43, 8.462, 12.887], [8.743, 1.258, 9.638], [1.417, 7.387, 10.492], [0.309, 4.415, 11.884], [6.398, 7.084, 9.184], [2.256, 3.862, 15.709], [3.53, 2.952, 13.423], [7.418, 7.376, 12.914], [0.116, 4.564, 10.287], [8.95, 10.487, 10.579], [7.996, 6.153, 13.811], [1.299, 3.177, 12.105], [3.985, 4.706, 6.554], [3.832, 9.375, 12.803], [2.548, 2.186, 12.411], [5.349, 4.508, 5.628], [6.988, 3.467, 7.462], [8.597, 2.586, 10.603], [1.999, 0.748, 13.01], [10.188, 5.199, 8.867], [9.614, 4.097, 7.828], [8.21, 8.76, 12.933], [8.946, 6.193, 9.151], [3.477, 3.138, 6.792], [0.713, 5.859, 12.503], [4.702, 2.614, 8.874], [8.189, 4.568, 13.573], [4.938, 8.932, 13.918], [4.527, 2.793, 10.456], [4.295, 1.884, 7.489], [7.235, 3.356, 11.042], [2.595, 9.152, 6.444], [4.532, 5.652, 7.804], [8.241, 4.316, 5.496], [0.747, 9.041, 8.362], [3.354, 1.828, 11.033], [7.061, 0.764, 14.504], [9.562, 4.095, 12.875], [9.257, 7.973, 15.615], [8.18, 1.117, 6.457], [0.695, 7.567, 6.085], [9.844, 1.242, 8.467], [0.072, 10.287, 6.264], [0.232, 5.026, 5.615], [1.938, 9.886, 10.794], [2.716, 5.594, 6.029], [6.854, 4.629, 6.31], [5.634, 1.477, 6.677], [7.288, 1.22, 8.868], [7.069, 4.004, 12.547], [9.772, 1.103, 6.815], [1.724, 7.052, 12.077], [5.046, 8.304, 7.257], [3.22, 8.6, 8.986], [7.068, 4.619, 10.047], [7.515, 6.171, 9.926], [6.85, 6.189, 6.82], [1.748, 8.739, 9.65], [0.929, 5.877, 8.043], [10.278, 2.436, 6.017], [2.29, 9.764, 12.387], [7.044, 1.832, 7.372], [6.22, 1.953, 15.172], [3.329, 4.424, 22.439], [5.624, 2.532, 18.916], [2.08, 7.916, 24.025], [6.184, 6.171, 24.449], [1.894, 8.75, 16.066], [3.093, 11.444, 20.316], [0.934, 6.167, 24.452], [2.081, 4.418, 24.025], [4.485, 2.652, 20.735], [8.579, 4.418, 22.44], [7.194, 2.844, 20.288], [1.705, 7.96, 18.761], [9.992, 9.666, 22.921], [7.331, 4.419, 24.026], [4.209, 8.48, 18.256], [3.287, 4.555, 20.302], [0.936, 9.667, 24.446], [4.743, 9.67, 22.921], [5.858, 11.42, 22.636], [4.411, 6.286, 20.778], [3.711, 4.578, 17.022], [1.982, 2.707, 20.402], [0.936, 2.669, 24.448], [8.578, 7.922, 22.439], [9.691, 2.683, 20.805], [1.954, 6.187, 20.593], [5.815, 9.706, 18.985], [3.377, 6.172, 24.397], [8.356, 7.77, 20.382], [0.606, 7.915, 22.636], [4.677, 4.447, 18.815], [4.556, 9.505, 20.732], [1.985, 9.729, 20.566], [8.28, 11.454, 20.323], [9.719, 9.675, 20.82], [0.608, 4.419, 22.635], [3.327, 11.418, 22.438], [9.728, 7.842, 18.95], [9.993, 6.167, 22.922], [2.044, 4.627, 18.549], [7.333, 6.129, 20.036], [0.43, 2.64, 19.131], [1.772, 11.386, 18.56], [8.628, 2.672, 24.397], [2.079, 11.417, 24.022], [0.445, 9.662, 19.224], [9.836, 4.433, 18.855], [4.486, 11.262, 18.891], [9.993, 2.669, 22.922], [6.185, 2.669, 24.451], [7.329, 7.919, 24.024], [8.384, 4.485, 20.347], [3.378, 9.669, 24.396], [3.184, 7.917, 20.301], [3.377, 2.67, 24.39], [7.229, 9.472, 20.403], [8.625, 6.17, 24.394], [4.743, 6.17, 22.922], [9.78, 6.129, 20.837], [8.628, 9.669, 24.397], [8.577, 11.42, 22.44], [0.588, 6.183, 19.147], [5.857, 4.419, 22.637], [3.328, 7.919, 22.439], [6.186, 9.672, 24.448], [6.93, 11.371, 18.787], [0.604, 11.418, 22.636], [6.95, 3.354, 17.591], [4.745, 2.669, 22.92], [7.331, 11.419, 24.026], [5.857, 7.921, 22.634], [0.26, 4.394, 15.909], [4.023, 2.536, 17.232], [6.592, 3.48, 15.931], [0.448, 2.624, 17.038], [5.937, 10.194, 14.01], [7.236, 10.183, 11.718], [3.435, 8.095, 16.702], [9.758, 11.445, 19.004], [4.417, 4.877, 12.976], [3.356, 6.424, 16.479], [7.184, 8.843, 17.63], [8.091, 3.911, 15.047], [0.503, 6.35, 16.968], [8.08, 10.653, 15.601], [3.186, 6.524, 12.435], [5.277, 4.569, 15.652], [8.47, 9.277, 16.572], [7.809, 1.135, 13.122], [2.343, 1.574, 16.469], [4.448, 8.768, 15.43], [10.19, 9.606, 17.191], [0.329, 8.04, 16.452]]}, "run_times": ["melt and quench of 2 cells with the learned potential PET-MAD, 64 runs (166 atoms): 2,166 to 7,622 s each on 4 vCPUs (AMD EPYC, Intel Xeon).", "r²SCAN relaxation, 128 runs (166 atoms): 136 to 1,329 s each on 16 vCPUs (AMD EPYC, Intel Xeon).", "HSE06 single point, 4 runs (166 atoms): 404 to 640 s each on 16 vCPUs (AMD EPYC, Intel Xeon)."]}